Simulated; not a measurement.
{"formula": "TlRhBr6", "space_group": "C2/m", "property": "refractive index and optical absorption", "method": {"name": "r²SCAN+rVV10 by independent particles, moved to HSE06's gap, without excitons, local fields, phonons or spin–orbit coupling", "program": "dft", "known_error": "In our tests on 54 crystals with direct gaps over 1.2 eV, it missed the refractive index measured below the gap by 3% on average, while Abbe numbers were about a quarter too high, and absorption near the edge was often only half the measured."}, "notes": ["Local fields would lower the index and the absorption most for light polarised perpendicular to its chains. If p, d or f levels of Tl form a band edge, spin–orbit coupling mixes them, which can brighten a weak or forbidden transition, though not one that parity forbids, and can shrink the spread between polarisations.", "The onsets share the error of HSE06's gap. In our tests on 13 compounds of Ru, Rh or Os without moments, to which it gave under 2.3 eV, HSE06's gap was always wider than the measured one, by 0.35 eV on average.", "In our tests on five halides of Tl or Pb, HSE06's gap with the coupling was 0.4 to 1.0 eV narrower than the measured one.", "Coordinates of k are in the reciprocal axes of the conventional cell.", "The remaining notes are on the crystal's structure and ground state.", "In our tests on compounds of Rh, Ir, Pd, Pt or Au with oxygen or a halogen, the gap in r²SCAN+rVV10 was typically 30 to 50% narrower than HSE06's, which may itself be too wide."], "caution": "The crystal's structure or ground state is in some doubt; see the notes after the results.", "structure": {"cell": {"a": 8.039, "b": 10.219, "c": 6.887, "beta": 110.58}, "sites": [["Tl", "2a", 0, 0, 0], ["Rh", "2c", 0, 0, 0.5], ["Br", "4i", 0.2664, 0, 0.3961], ["Br", "8j", 0.1298, 0.1697, 0.7703]], "relaxed_in": "r²SCAN+rVV10", "starting_structure": "a calculated one from the Alexandria database"}, "values": {"refractive_index_at_long_wavelengths": 2.33, "electronic_permittivity": 5.45, "refractive_index_at_589_nm": 2.81, "refractive_index_at_589_nm_by_polarisation": {"nearly perpendicular to the bc plane": 2.47, "along b": 2.74, "at 6° from c": 3.19}, "birefringence_at_long_wavelengths": 0.378, "birefringence_at_589_nm": 0.722, "abbe_number": null, "onset_of_direct_absorption_at_1_per_μm_eV": 2.18, "onset_above_band_gap_eV": 0.13, "onset_of_direct_absorption_at_10_per_μm_eV": 2.32, "direct_absorption_at_589_nm_per_μm": 0, "efficiency_of_an_ideal_solar_cell_0.5_μm_thick_by_direct_absorption_percent": 17.9}, "ground_state": {"method": "r²SCAN+rVV10", "program": "dft", "energy_above_hull_meV_per_atom": 68, "magnetic_order": "none"}, "notes_on_the_results": {"notes": ["Every transition is moved up by 0.76 eV, which makes the least direct gap 2.12 eV, as in HSE06. The band gap in HSE06 is 2.05 eV, and without phonons nothing is absorbed between the two.", "The transition across r²SCAN+rVV10's least direct gap, at the zone-boundary point k = (0, 1, 0), is forbidden or nearly so: its Kane energy 2|p|²/m is under 0.01 eV. The first transition at that point whose mean Kane energy is 1 eV or more lies 1.85 eV higher.", "Some polarisation reaches 1 per μm at 2.15 eV, and at 2.32 eV all of them do, a spread of 0.17 eV. The first polarisation lies along b and the last at 54° from c, 90° apart.", "Up to 9 eV, the mean ε₂, smoothed by 0.1 eV, has 5 peaks, of which the lowest in energy and the most prominent are 6.2 at 2.9 eV, 5.8 at 3.7 eV, 4.1 at 5.7 eV and 4.6 at 7.8 eV.", "The mean index rises by 0.1071 from 656 to 486 nm, for an Abbe number of 17.0, which doesn't count, since the crystal absorbs at or near those wavelengths.", "Sunlight (AM1.5G) offers 13.5 mA/cm² above the band gap of 2.05 eV, of which a film 500 nm thick on a mirror, with no reflection at its front, absorbs 11.2 by direct transitions. With only the radiative loss of a perfect absorber with that gap, a film's efficiency would be 17.9%.", "The remaining notes are on the crystal's structure and ground state.", "Started from a learned potential's guess instead, DFT relaxes the crystal into another form, with space group C2/m and 30.61 Å³ per atom, which is 18 meV per atom lower, and which the energy above the hull doesn't count."]}, "run_times": {"this_property": ["HSE06 single point with band energies (8 atoms, 4×4×4 k-mesh, bands at 1 k-point): 21 s on 16 vCPUs (Intel Xeon).", "r²SCAN+rVV10 single point with independent-particle optics (8 atoms, 84 k-points, 87 bands, k·p interpolation between the k-points): 73 s on 4 vCPUs (Intel Xeon).", "r²SCAN+rVV10 single point with independent-particle optics (8 atoms, 84 k-points, 1 k-point for the optics, 19 empty bands): 35 s on 4 vCPUs (Intel Xeon).", "Together these used 13 vCPU-minutes."]}}